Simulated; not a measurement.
{"formula": "TaO2Br", "space_group": "Cmcm", "property": "relaxed structure and formation energy", "method": {"name": "r²SCAN+rVV10", "program": "dft", "known_error": "On layered crystals in our tests, it missed measured formation enthalpies by 0.08 eV per atom and volumes by 1.9% on average. Its competing phases and elements may have used any of our builds. Put on one zero, their energies agreed within 0.13 meV per atom in nine of ten, but about one magnetic run in fifty ended in another state."}, "notes": ["A learned potential took the relaxation's first steps, and DFT finished it. No distortion of lower symmetry was looked for, except any that an order of spins or orbitals brings, so the crystal may be unstable against one.", "The values with spin–orbit coupling rest on a further run, with no atom moved. All the others leave it out.", "The hull is built from a list of measured and predicted phases of these elements, in the same method. Most of those were relaxed by a learned potential and then loosely by DFT, which in a few left the potential's cell as it was.", "In our tests the cohesive energies of 22 transition metals missed by 0.4 eV per atom on average, and a compound carries its elements' errors in proportion.", "A label such as O1 counts that element's sites, in the structure's order.", "The formation energy is relative to bcc Ta, O₂ molecules and solid Br₂.", "Our list of phases has no other structure of this formula, so none was compared.", "The gap in r²SCAN+rVV10 is typically 20 to 30% too narrow, by our tests."], "structure": {"cell": {"a": 3.818, "b": 19.375, "c": 3.698}, "sites": [["Ta", "4c", 0, 0.0733, 0.25], ["O", "4c", 0, 0.5825, 0.25], ["O", "4c", 0, 0.967, 0.25], ["Br", "4c", 0, 0.821, 0.25]], "relaxed_in": "r²SCAN+rVV10", "before_relaxation": {"source": "a calculated one from the Open Quantum Materials Database", "space_group": "Cmcm", "cell": {"a": 3.843, "b": 19.289, "c": 3.717}, "sites": [["Ta", "4c", 0, 0.0745, 0.25], ["O", "4c", 0, 0.5843, 0.25], ["O", "4c", 0, 0.9666, 0.25], ["Br", "4c", 0, 0.819, 0.25]]}}, "values": {"formation_energy_eV_per_atom": -2.529, "energy_above_hull_meV_per_atom": 0, "cohesive_energy_eV_per_atom": 6.41, "band_gap_eV": 2.03, "gap_is_direct": false, "least_direct_gap_eV": 2.07, "density_g_per_cm3": 7.11, "volume_Å3_per_atom": 17.1, "magnetic_order": "none", "formation_energy_with_spin_orbit_eV_per_atom": -2.524, "band_gap_with_spin_orbit_eV": 1.99, "least_direct_gap_with_spin_orbit_eV": 1.99, "dimensions_of_bonding": 2, "is_polar": false, "nearest_neighbours_Å": {"Ta–O": 1.92, "Ta–Br": 2.76}, "neighbours": {"Ta": "5 O (2 at 1.92, 2 at 2.01 and 1 at 2.06 Å) and 2 Br at 2.76 Å [distorted TaO₅Br₂ pentagonal bipyramid]", "O1": "2 Ta at 1.92 Å (169° apart)", "O2": "3 Ta (2 at 2.01 and 1 at 2.06 Å)", "Br": "2 Ta at 2.76 Å (84° apart)"}, "shortest_distances_of_other_pairs_Å": {"Ta–Ta": 3.39}, "lowest_mixture_of_other_formulas": [{"formula": "Ta2O5", "space_group": "C2/c", "share_of_atoms": 0.583, "formation_energy_eV_per_atom": -3.132, "structure_is_by_analogy": true}, {"formula": "TaOBr3", "space_group": "P4_2/mnm", "share_of_atoms": 0.417, "formation_energy_eV_per_atom": -1.65, "structure_is_by_analogy": true}], "energy_above_that_mixture_meV_per_atom": -15}, "notes_on_the_results": {"notes": ["Through its 5 O and 2 Br, Ta shares edges with 4 Ta, and corners with 2 Ta.", "The strongest bonds, judged by their lengths, form layers, and the shortest contact between those is Br–Br at 3.83 Å.", "The relaxed crystal is itself among the listed phases, one from OQMD.", "No moments survive from a start with parallel spins.", "The band gap is indirect, from a point near k = (0, 1, 0.31) to the zone-boundary point k = (0, 1, 0). The least direct gap lies at the zone-boundary point k = (0, 1, 0). Here k is in the reciprocal axes of the conventional cell."]}, "run_times": {"relaxation_and_ground_state": ["The learned potential PET-MAD, first guess at the structure, which DFT may not use (8 atoms): 11 s on 4 vCPUs (AMD EPYC).", "r²SCAN+rVV10 single point, 2 runs (8 atoms): 4 s (40 k-points) and 8 s (60 k-points, spin-polarised) on 4 vCPUs (AMD EPYC).", "r²SCAN+rVV10 relaxation (8 atoms, 60 k-points, 8 steps): 11 s on 4 vCPUs (AMD EPYC).", "r²SCAN+rVV10 relaxation (8 atoms, 288 k-points, 4 steps): 10 s on 16 vCPUs (AMD EPYC).", "r²SCAN+rVV10 single point with band energies, 2 runs (8 atoms, 60 k-points): 6 s (bands at 13 k-points) and 8 s (bands at 100 k-points) on 4 vCPUs (AMD EPYC).", "r²SCAN+rVV10+SOC single point with band energies (8 atoms, 40 k-points, bands at 12 k-points): 9 s on 4 vCPUs (AMD EPYC).", "Together these used 6.5 vCPU-minutes."]}}